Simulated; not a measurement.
{"formula": "Na3RhCl6", "space_group": "P-31c", "property": "dielectric response", "method": {"name": "r²SCAN perturbation theory, at 0 K", "program": "dft", "known_error": "In our tests against measurements, in r²SCAN, electronic permittivities under 5, in transition metals' compounds, were typically 10% off (4 crystals), and static ones under 20 were 4% off (85, mostly measured at room temperature)."}, "notes": ["The indices and the reflectance, at normal incidence, hold well below the gap and above the vibrations, and the polarisability is by Clausius and Mossotti's relation. A single permittivity is a mean over directions, and the single index and the reflectance follow from the mean electronic permittivity. The principal indices are listed lowest first, and the birefringence is their spread.", "Tensors have x along a and y in the plane of a and b, and a Born tensor is that of the atom at its site's listed position, with a row for each direction of the field. An element's sites are numbered in the structure's order.", "The listed frequencies are harmonic, at Γ and transverse, with each degenerate set given once. Stability away from Γ wasn't calculated.", "The remaining notes are on the crystal's structure and ground state.", "In our tests on compounds of Rh, Ir, Pd, Pt or Au with oxygen or a halogen, the gap in r²SCAN was typically 30 to 50% narrower than HSE06's, which may itself be too wide."], "values": {"static_permittivity": 5.34, "electronic_permittivity": 2.98, "ionic_permittivity": 2.37, "refractive_index": 1.72, "principal_refractive_indices": [1.713, 1.713, 1.748], "birefringence": 0.035, "reflectance_below_the_gap": 0.071, "electronic_polarisability_Å3_per_formula_unit": 22.7, "static_permittivity_tensor": [[4.96, 0, 0], [0, 4.96, 0], [0, 0, 6.1]], "electronic_permittivity_tensor": [[2.93, 0, 0], [0, 2.93, 0], [0, 0, 3.06]], "born_charges_e": [{"site": "Na1", "mean": 1.08, "tensor": [[1.28, 0, 0], [0, 1.28, 0], [0, 0, 0.67]]}, {"site": "Na2", "mean": 1.16, "tensor": [[1.05, 0.15, 0], [-0.15, 1.05, 0], [0, 0, 1.38]]}, {"site": "Rh", "mean": 1.55, "tensor": [[1.57, 0, 0], [0, 1.57, 0], [0, 0, 1.52]]}, {"site": "Cl", "mean": -0.83, "tensor": [[-0.68, -0.3, -0.28], [-0.35, -0.97, -0.37], [-0.33, -0.36, -0.83]]}], "infrared_active_frequencies_cm-1": [64, 66, 137, 139, 146, 154, 164, 171, 180, 205, 216, 280, 304, 305], "permittivity_that_each_adds": [0.39, 0.18, 0.2, 0.17, 0.0, 0.02, 0.49, 0.47, 0.01, 0.04, 0.06, 0.0, 0.24, 0.09], "other_optical_frequencies_cm-1": [37, 49, 91, 98, 113, 124, 129, 138, 143, 151, 161, 162, 167, 174, 191, 198, 207, 221, 224, 280, 302, 302, 302, 323], "highest_polar_longitudinal_frequency_cm-1": 325}, "structure": {"cell": {"a": 6.807, "c": 11.957}, "sites": [["Na", "2a", 0, 0, 0.25], ["Na", "4f", "1/3", "2/3", 0.5414], ["Rh", "2c", "1/3", "2/3", 0.25], ["Cl", "12i", 0.0573, 0.3801, 0.1343]], "relaxed_in": "r²SCAN", "starting_structure": "a calculated one from the Open Quantum Materials Database"}, "ground_state": {"method": "r²SCAN", "program": "dft", "energy_above_hull_meV_per_atom": 11, "magnetic_order": "none"}, "notes_on_the_results": {"notes": ["Of the 2.37 that the ions add to the mean permittivity, 0.49 comes from the vibration at 164 cm⁻¹ (kinetic energy 70% Na and 23% Cl), 0.47 from that at 171 cm⁻¹ (73% Na and 21% Cl) and 0.39 from that at 64 cm⁻¹ (73% Cl and 24% Na). The polar vibrations' mean frequency, weighted by what each adds and taken over inverse squares, is 109 cm⁻¹.", "The lowest optical vibration's kinetic energy is 72% Cl, 15% Rh and 13% Na, and the highest one's 54% Cl and 45% Rh.", "The structure's symmetry forbids piezoelectricity."]}, "run_times": {"this_property": ["r²SCAN DFPT Γ-point phonons, permittivity and Born charges with their ground state (20 atoms, 48 k-points, further k-points of its own for the field's response): 1.9 min on 16 vCPUs (Intel Xeon)."]}}